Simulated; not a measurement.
{"formula": "V3MnPd12", "space_group": "P4/mmm", "property": "magnetic ground state among collinear orders", "method": {"name": "r²SCAN", "program": "dft", "known_error": "On metals of V to Ni other than oxides and halides in our tests, it told rightly whether a magnet has a net moment or is an antiferromagnet in 82 of 96, made strong magnets' net moments 14% too large on average, and gave moments to 13 of 22 that have no magnetic order. Its competing phases and elements may have used any of our builds. Put on one zero, their energies agreed within 0.13 meV per atom in nine of ten, but about one magnetic run in fifty ended in another state."}, "notes": ["The moments are spins alone, and a site's is that within a sphere whose radius is about 0.4 of its atom's shortest bond.", "A label such as V1 counts that element's sites, in the structure's order.", "The polarisation is averaged over about 0.1 eV.", "Moments that are too large can reverse the polarisation's sign, as they do in iron.", "In our tests r²SCAN made most magnetic metals' net moments too large, a few by over half. A weak moment can be several times too large, and even a large one may not be real."], "caution": "Some of these results are doubtful; see the notes after them.", "structure": {"cell": {"a": 3.865, "c": 15.696}, "sites": [["V", "1a", 0, 0, 0], ["V", "2g", 0, 0, 0.2534], ["Mn", "1b", 0, 0, 0.5], ["Pd", "1c", 0.5, 0.5, 0], ["Pd", "1d", 0.5, 0.5, 0.5], ["Pd", "2h", 0.5, 0.5, 0.2476], ["Pd", "4i", 0, 0.5, 0.1238], ["Pd", "4i", 0, 0.5, 0.3708]], "relaxed_in": "r²SCAN", "starting_structure": "a calculated one from the Alexandria database"}, "values": {"magnetic_order": "ferrimagnetic", "kind_of_order_is_decided_in_this_method": true, "net_moment_μB_per_formula_unit": 1.37, "magnetisation_T": 0.068, "site_moments_μB": {"V1": 1.63, "V2": [1.53, -1.59], "Mn": [4.26, -4.26], "Pd1": -0.1, "Pd4": -0.05}, "spin_polarisation_at_fermi_level_percent": 15, "list_of_orders": [{"order": "the ground state's order (spins opposed in none of the Mn–V2 pairs at 3.85 Å, none of the V1–V1 pairs at 3.86 Å, all of the V2–V2 pairs at 3.86 Å and half of the V1–V2 pairs at 3.98 Å)", "energy_meV_per_magnetic_atom": -16.0}, {"order": "spins opposed in none of the Mn–V2 pairs at 3.85 Å, none of the V1–V1 pairs at 3.86 Å, none of the V2–V2 pairs at 3.86 Å and half of the V1–V2 pairs at 3.98 Å", "energy_meV_per_magnetic_atom": -10.1}, {"order": "spins opposed in none of the Mn–V2 pairs at 3.85 Å, all of the V1–V1 pairs at 3.86 Å, all of the V2–V2 pairs at 3.86 Å and none of the V1–V2 pairs at 3.98 Å", "energy_meV_per_magnetic_atom": -4.3}, {"order": "parallel spins", "energy_meV_per_magnetic_atom": 0}, {"order": "spins opposed in all of the Mn–V2 pairs at 3.85 Å, none of the V1–V1 pairs at 3.86 Å, none of the V2–V2 pairs at 3.86 Å and none of the V1–V2 pairs at 3.98 Å", "energy_meV_per_magnetic_atom": 12.4}]}, "ground_state": {"method": "r²SCAN", "program": "dft", "energy_above_hull_meV_per_atom": 8}, "notes_on_the_results": {"notes": ["By their coarse meshes of k-points, the list's energies can be several meV off.", "Spins are opposed in all of the Mn–Mn pairs at 3.87 Å and in none of the V1–V1 pairs at 3.87 Å.", "This is the lowest state found from seven collinear starts. The list's distances and energies, per V or Mn atom, are from rougher runs with fewer k-points, on the structure relaxed from parallel spins. With the two compared states relaxed and with the full k-points, this state lies 13.9 meV per V or Mn atom below parallel spins. The list leaves out further states, from +7.0 up.", "In its magnetic order, a distortion shifts atoms by up to 0.02 Å, which is averaged out in the structure that is given."]}}